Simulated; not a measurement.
{"formula": "RuB", "space_group": "P-6m2", "property": "barrier to an atom's migration", "of": {"atom": "B", "mechanism": "vacancy", "path": "the easiest that leads in all three directions"}, "method": {"name": "r²SCAN in a supercell, on paths from nudged elastic bands in the learned potential PET-MAD", "program": "The DFT code, with UPET 0.3.1 and ASE 3.30 for the paths"}, "notes": ["The barrier is the least energy, above the lowest form of one isolated vacancy, at which the hops that were found join into one network in three directions. The energy to make the vacancy, its binding to other defects, and zero-point motion are left out.", "The supercell has 54 atoms and repeats every 8.5 Å, with the crystal's lattice held. The vacancy is neutral, since the crystal is a metal.", "The potential's own values and the size corrections come from structures that the learned potential PET-MAD relaxed and DFT didn't. The potential was trained on r²SCAN.", "Each energy has its own size correction, for the strain between the defect and its periodic copies, which the potential finds in a cell of 324 atoms.", "The search follows a limited number of forms and hops, and can miss a lower path.", "Fixed settings of the search for hops, unless a run says otherwise: BFGS relaxes the defect's forms to 0.015 eV/Å or for 150 steps, whichever comes first. A band starts with 5 to 9 images between its ends, and has springs of 1 eV/Å² and the improved tangent. FIRE moves it to 0.3 eV/Å or for 25 steps, and then, with its top image climbing and looser limits for the others, to 0.04 eV/Å or for 80 steps. A band that passes a resting place is split there. A top image that hasn't settled is then moved on its own, by BFGS. A hop is given up if its ends relax to other places, if over 0.12 eV/Å is left on its top image, or if an atom jumps over 2.2 Å between images. In a larger cell BFGS relaxes each form and saddle to 0.01 eV/Å or for 110 steps, with a saddle kept from moving along its band. Any band still running 120 minutes into the search is stopped, and so is any relaxation at 180 minutes.", "Fixed settings of DFT's correction of a hop: it takes up to 10 quasi-Newton steps, which start from the potential's force constants and move no atom over 0.2 Å. They end once the next is predicted to change the energy by under 0.02 eV, or 0.06 after the last that is allowed, and that change is added. A saddle whose first forces reach 0.15 eV/Å (rms) is also tested by a step off it, if any step is left."], "caution": "Some of these results are doubtful; see the notes after them.", "structure": {"cell": {"a": 2.857, "c": 2.845}, "sites": [["Ru", "1a", 0, 0, 0], ["B", "1d", "1/3", "2/3", 0.5]], "relaxed_in": "r²SCAN", "starting_structure": "a calculated one from the Materials Cloud three-dimensional crystals database, as copied in the data set Massive Atomic Diversity"}, "values": {"barrier_in_all_three_directions_eV": 3.82, "hops_calculated_in_DFT": [{"between": "two B sites", "length_Å": 2.84, "direction": "along c", "saddle_above_the_lowest_form_eV": 3.82}], "neighbours_of_the_moving_atom": {"at_the_limiting_saddle": "3 Ru at 1.86 Å", "nearest_other_atom_there": "B at 3.20 Å", "nearest_Ru_there_had_they_not_moved": "1.65 Å", "nearest_Ru_when_it_is_on_its_lattice_site": "6 at 2.18 Å"}, "size_correction_in_the_barrier_eV": -0.13, "by_the_learned_potential_alone": {"barrier_in_all_three_directions_eV": 3.66, "energies_along_the_limiting_hop_without_size_correction_eV": [0.0, 0.96, 2.94, 3.79, 2.81, 0.89, 0.0], "limiting_hop_bows_by_Å": 0.0}}, "ground_state": {"method": "r²SCAN", "program": "dft", "energy_above_hull_meV_per_atom": 0, "magnetic_order": "none"}, "notes_on_the_results": {"notes": ["The path also needs 1 other kind of hop, with a lower saddle, which this calculation left to the potential.", "On the potential's vacancy and saddle, r²SCAN found forces of 0.17 eV/Å (rms). Relaxing them in r²SCAN moved atoms by up to 0.03 Å. That took 1 step for the vacancy and 1 step for the saddle.", "The easiest path, which crosses the crystal in the ab plane, takes 0.81 eV, by a calculation that rests partly on structures which only the potential relaxed.", "The potential's own barrier is rough, as any over 3 eV is, since a potential learns few cells that are so squeezed.", "In the supercell the potential has 0.99 eV for the saddle that limits its own easiest path, and on the same structures, with no atom moved, a second potential, PET-OMat, has 0.91 eV."]}, "run_times": {"this_property": ["The learned potential PET-MAD, relaxations and nudged elastic bands for a vacancy's hops (53 atoms, at least 3 paths, minima and saddles relaxed again with 323 atoms): 5.6 min on 16 vCPUs (AMD EPYC).", "The learned potential PET-MAD, finite-difference Hessian to precondition DFT's steps, 2 runs (53 atoms): 25 to 29 s each on 4 vCPUs (AMD EPYC).", "r²SCAN single point, 5 runs (53 atoms, 5×5×5 k-mesh): 25 s to 1.8 min each on 16 vCPUs (AMD EPYC), summing to 3.8 min.", "Together these used 2.6 vCPU-hours."]}}